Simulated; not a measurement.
{"formula": "CaNiGaSi", "space_group": "R3m", "property": "relaxed structure and formation energy", "method": {"name": "r²SCAN", "program": "dft", "known_error": "On alloys and other crystals with few anions or none in our tests, it missed measured formation enthalpies by 0.05 eV per atom and volumes by 1.5% on average. Its competing phases and elements may have used any of our builds. Put on one zero, their energies agreed within 0.13 meV per atom in nine of ten, but about one magnetic run in fifty ended in another state."}, "notes": ["A learned potential took the relaxation's first steps, and DFT finished it. No distortion of lower symmetry was looked for, except any that an order of spins or orbitals brings, so the crystal may be unstable against one.", "The hull is built from a list of measured and predicted phases of these elements, in the same method. Most of those were relaxed by a learned potential and then loosely by DFT, which in a few left the potential's cell as it was.", "In our tests the cohesive energies of 22 transition metals missed by 0.4 eV per atom on average, and a compound carries its elements' errors in proportion.", "The states at the Fermi level are averaged over about 0.1 eV.", "Our list of phases has no other structure of this formula, so none was compared."], "values": {"formation_energy_eV_per_atom": -0.534, "energy_above_hull_meV_per_atom": 100, "cohesive_energy_eV_per_atom": 4.09, "band_gap_eV": 0.0, "states_at_fermi_level_per_eV_per_atom": 0.38, "unenhanced_sommerfeld_coefficient_mJ_per_K2_per_mol_of_atoms": 0.9, "density_g_per_cm3": 4.44, "volume_Å3_per_atom": 18.39, "magnetic_order": "none", "dimensions_of_bonding": 3, "is_polar": true, "nearest_neighbours_Å": {"Ni–Si": 2.3, "Ni–Ga": 2.51, "Ca–Si": 3.06}, "neighbours": {"Ca": "3 Si at 3.06 Å, 4 Ga (3 at 3.11 and 1 at 3.31 Å) and 4 Ni (1 at 3.13 and 3 at 3.23 Å)", "Ni": "3 Si at 2.30 Å, 3 Ga at 2.51 Å and 4 Ca (1 at 3.13 and 3 at 3.23 Å)", "Ga": "3 Ni at 2.51 Å, 3 Si at 2.62 Å and 4 Ca (3 at 3.11 and 1 at 3.31 Å)", "Si": "3 Ni at 2.30 Å, 3 Ga at 2.62 Å and 3 Ca at 3.06 Å"}, "shortest_distances_of_other_pairs_Å": {"Ca–Ca": 3.96, "Ni–Ni": 3.96, "Ga–Ga": 3.96, "Si–Si": 3.96}, "lowest_mixture_of_other_formulas": [{"formula": "CaNi2Si2", "space_group": "I4/mmm", "share_of_atoms": 0.625, "formation_energy_eV_per_atom": -0.653, "structure_is_from": "the Materials Project"}, {"formula": "CaGa2", "space_group": "P6_3/mmc", "share_of_atoms": 0.375, "formation_energy_eV_per_atom": -0.601, "structure_is_from": "the Materials Project"}], "energy_above_that_mixture_meV_per_atom": 100}, "structure": {"cell": {"a": 3.961, "c": 16.242}, "sites": [["Ca", "3a", 0, 0, 0], ["Ni", "3a", 0, 0, 0.1929], ["Ga", "3a", 0, 0, 0.7964], ["Si", "3a", 0, 0, 0.5412]], "relaxed_in": "r²SCAN", "before_relaxation": {"source": "a calculated one from the Alexandria database", "space_group": "R3m", "cell": {"a": 4.001, "c": 16.264}, "sites": [["Ca", "3a", 0, 0, 0], ["Ni", "3a", 0, 0, 0.1943], ["Ga", "3a", 0, 0, 0.7957], ["Si", "3a", 0, 0, 0.5428]]}}, "notes_on_the_results": {"notes": ["The formation energy is relative to fcc Ca, ferromagnetic fcc Ni, α-Ga and diamond Si.", "No lower state came from starting with parallel or opposed spins."]}, "run_times": {"relaxation_and_ground_state": ["The learned potential PET-OMat, first guess at the structure, which DFT may not use (4 atoms): 8 s on 4 vCPUs (AMD EPYC).", "r²SCAN single point, 8 runs: from 4 s (4 atoms, 500 k-points, light settings) to 30 s (8 atoms, 392 k-points, spin-polarised, light settings) on 4 vCPUs, summing to 79 s.", "r²SCAN single point (8 atoms, 392 k-points, spin-polarised, light settings): 20 s on 16 vCPUs (Intel Xeon).", "r²SCAN relaxation (4 atoms, 675 k-points, 6 steps): 11 s on 4 vCPUs (AMD EPYC).", "r²SCAN relaxation (4 atoms, 3,136 k-points, 6 steps): 11 s on 16 vCPUs (AMD EPYC).", "r²SCAN single point with band energies (4 atoms, 700 k-points, bands at 305 k-points): 31 s on 4 vCPUs (Intel Xeon).", "Together these used 17 vCPU-minutes."]}}